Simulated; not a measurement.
{"formula": "MgZrO3", "space_group": "Pnma", "property": "elastic stiffness", "method": {"name": "r²SCAN, from the stresses under strains of about 1% with the atoms relaxed, at 0 K", "program": "dft", "known_error": "In our tests of r²SCAN on semiconductors and insulators without moments, the bulk modulus was typically 6% from the measured one (167 crystals), and the shear modulus 4%, mostly too high (57)."}, "notes": ["The constants are the independent ones, in Voigt's notation, with x along a and y in the plane of a and b.", "The first three moduli are a polycrystal's, as Hill's means of Reuss's and Voigt's bounds, and they give the sound speeds and the Debye temperature. The hydrostatic bulk modulus is a single crystal's, in the limit of zero pressure. The minimum conductivity is Cahill's estimate of what vibrations alone would carry in the same solid fully disordered, at high temperature, and isn't the crystal's.", "An elastically stable crystal can still have unstable vibrations.", "The remaining notes are on the crystal's structure and ground state.", "The gap in r²SCAN is typically 20 to 30% too narrow, by our tests."], "caution": "The crystal's structure or ground state is in some doubt; see the notes after the results.", "values": {"bulk_modulus_GPa": 175, "shear_modulus_GPa": 91.9, "young_modulus_GPa": 235, "poisson_ratio": 0.28, "elastically_stable": true, "elastic_constants_GPa": {"C11": 340, "C12": 104, "C13": 113, "C22": 304, "C23": 102, "C33": 293, "C44": 94.0, "C55": 90.7, "C66": 73.0}, "density_g_per_cm3": 4.74, "hydrostatic_bulk_modulus_GPa": 174, "bulk_modulus_bounds_GPa": [174, 175], "shear_modulus_bounds_GPa": [91.1, 92.7], "universal_anisotropy_index": 0.1, "bulk_over_shear_modulus": 1.9, "young_moduli_along_x_y_z_GPa": [281, 254, 239], "linear_compressibilities_along_x_y_z_per_TPa": [1.63, 2.04, 2.06], "longitudinal_sound_speed_km_per_s": 7.92, "transverse_sound_speed_km_per_s": 4.4, "mean_sound_speed_km_per_s": 4.9, "debye_temperature_K": 648, "minimum_lattice_thermal_conductivity_W_per_m_K": 1.8}, "structure": {"cell": {"a": 5.48, "b": 7.848, "c": 5.328}, "sites": [["Mg", "4c", 0.0369, 0.25, 0.4952], ["Zr", "4a", 0, 0, 0], ["O", "4c", 0.4136, 0.25, 0.3671], ["O", "8d", 0.1727, 0.5715, 0.3324]], "relaxed_in": "r²SCAN", "starting_structure": "a calculated one from the Open Quantum Materials Database"}, "ground_state": {"method": "r²SCAN", "program": "dft", "energy_above_hull_meV_per_atom": 131, "magnetic_order": "none"}, "notes_on_the_results": {"notes": ["The remaining notes are on the crystal's structure and ground state.", "Another structure of this formula, one from Alexandria in space group R3c, lies 84 meV per atom below the crystal."]}, "run_times": {"this_property": ["r²SCAN relaxation in a fixed cell for the elastic constants, 7 runs (20 atoms, 90 k-points): from 7 s (1 step) to 30 s (4 steps) on 16 vCPUs (Intel Xeon), summing to 2.4 min."]}}